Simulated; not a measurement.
{"subject": "Diffusion of one W adatom on two layers of pseudomorphic Cu on Ru(0001)", "series": ["Adatoms on two layers of pseudomorphic Cu on Ru(0001), in which the adatom changes", "W adatoms on Ru(0001), with a pseudomorphic cap beneath them, in which the cap changes"], "substrate": "The cell has Cu₃₂Ru₄₈ and one adatom, in 10.79 × 10.79 Å at 60°, and is 24.0 Å high. It was cut from the hcp crystal (a = 2.697 Å in r²SCAN+rVV10, and r²SCAN+rVV10's c/a of 1.577), with close-packed rows along x, and its lowest 32 atoms are held. The added element's arrangement is a chosen model, begun on the sites that continue the metal's own stacking, and wasn't compared with others, such as mixed, clustered or misfitted ones. The clean slab was relaxed in each semilocal method, also from one random shake, which found nothing lower by over 0.02 eV. No other reconstruction was tried, whatever the real face does.", "method": {"r²SCAN+rVV10": "Plane-wave PAW in the DFT code, with a cutoff of 450 eV (the middle of a smooth one), 3 × 3 k-points centred on Γ, Gaussian smearing of 0.15 eV extrapolated to zero, and a dipole correction. Spin is collinear, with a free moment. Each site and saddle is converged to 0.03 eV/Å on DFT's own forces, and each saddle's DFT curvature along its path is negative or nearly zero, unless a doubt says otherwise. Forces had an SCF tolerance of 1e-6 eV an atom, which is looser than the default. Each energy had the default, and the program's search for lower electronic states.", "PBEsol": "Converged in the same way at its own lattice constant (-0.2%), with a cutoff of 420 eV. Its points began at r²SCAN+rVV10's, and it had no search of its own for other sites or paths.", "RPBE": "Converged in the same way at its own lattice constant (+1.4%), with a cutoff of 420 eV. Its points began at r²SCAN+rVV10's, and it had no search of its own for other sites or paths.", "search": "The learned potential PET-MAD-S v1.6.0, corrected to this case's 22 r²SCAN+rVV10 points, proposed the structures. From 6 unlike places it found 1 site and traced 1 path between sites, and 1 exchange with one surface atom, of which DFT followed the lowest if it came within about 0.6 eV of the hops. Every energy here is DFT's, but which sites a saddle joins, and the stability of each point in other directions, rest on that corrected potential.", "left_out": "The energies have no zero-point or thermal part, and no spin–orbit coupling. The cell is neutral, and the surface has no defects but those named."}, "known_errors": ["No measurement on a strained, capped, alloyed or partly covered metal was compared. Against 87 measured barriers on flat faces, mostly of metals, r²SCAN+rVV10's median error is 26% (0.08 eV), more often too high than too low, which misses our mark of 20%. Between cases that share an adatom or a substrate and differ by over 0.1 eV, it has the right order in 169 of 186 pairs, with a mean error of 47% of the mean difference. The measurements have errors too, and those of different laboratories sometimes differ severalfold. On the 67 that all three have, the median errors are 25% in r²SCAN+rVV10, 26% in PBEsol and 19% in RPBE.", "Against 26 measured adsorption energies of metal atoms, nearly all on metals, r²SCAN+rVV10's median error is 26% (0.53 eV; always guessing the measured median gives 15%), and it binds too strongly in 21. That misses our mark of 10%.", "A harder search from other starts, begun on another potential, was made for 24 random cases of this sort. It changed none of 31 barriers by over 0.03 eV, and 2 more had a value in only one of the searches. Rearranged structures are only met by chance, and it met one over 0.1 eV below the usual search's lowest in 1 of those cases. In one its lowest site was 1.6 eV (20%) higher.", "In 15 random cases on flat metals, two more layers with a finer k-mesh and more vacuum changed barriers by a mean of 0.01 eV (2% of their mean size) and at most 0.03 eV, and adsorption energies by a mean of 0.04 eV (1% or less of their mean size) and at most 0.14 eV. In 1 case the larger cell gave no barrier. In one more the two cells' lowest sites were unlike structures, 2.8 eV apart.", "In 11 random cases on flat metals, a wider cell changed barriers by a mean of 0.01 eV (3% of their mean size) and at most 0.07 eV, and adsorption energies by a mean of 0.04 eV (1% of their mean size) and at most 0.11 eV. In one more the two cells' lowest sites were unlike structures, 1.1 eV apart."], "meanings": "An adsorption energy is from the clean slab and the free atom, and is negative where the atom binds. A barrier for hopping is the highest saddle on the lowest route that was found from the adatom's lowest site to a copy of it, less that site's energy. A structure counts as rearranged, and not as a site, if an atom of the slab has left its place, or if the adatom lies over 2 Å below where it would touch the slab from above (by covalent radii). In an exchange the adatom takes a surface atom's place, and that atom becomes the adatom. Its barrier also counts from the lowest site.", "doubts": ["Some of these results are doubtful; see the notes after them."], "energies_eV": {"barrier for hopping, in the easiest direction": {"r²SCAN+rVV10": 0.349, "PBEsol": 0.551, "RPBE": 0.13}, "barrier for exchange with a surface atom": {"r²SCAN+rVV10": 0.18, "PBEsol": 0.138, "RPBE": 0.238}, "adsorption energy": {"r²SCAN+rVV10": -3.525, "PBEsol": -4.284, "RPBE": -2.759}, "energy after an exchange, from the adatom's lowest site": {"r²SCAN+rVV10": -1.466}, "adsorption energy in the rearranged structure": {"r²SCAN+rVV10": -4.954}}, "agreement_between_methods": ["The barrier for hopping spans 0.421 eV among these 3 methods, or 123% of their mean size.", "The adsorption energy spans 1.525 eV among these 3 methods, or 43% of their mean size.", "Of the easiest hop and exchange, the easiest hop is lower in RPBE, while exchange is lower in r²SCAN+rVV10 and PBEsol.", "They agree on the sign of each energy that more than one of them gives."], "rates_per_second": {"about": "At 25, 100, 250 and 400 °C, for crossing one copy of that saddle from the site that its barrier counts from, by transition-state theory with no tunnelling or recrossing. The prefactors haven't been checked against measurements, and an error of 0.1 eV in a barrier changes a rate 49-fold at 25 °C and 5.6-fold at 400 °C.", "hopping, in the easiest direction": {"prefactor": "6.2e12, 7.8e12, 1.1e13, 1.4e13 (assumed to be kT/h, so these rates may be tenfold off or more)", "note": "The barrier is under 3 kT from 250 °C in RPBE. The motion is then no longer by separate hops, and the rate is only a scale.", "r²SCAN+rVV10": "7.8e6, 1.5e8, 4.7e9, 3.4e10", "PBEsol": "3.0e3, 2.8e5, 5.4e7, 1.1e9", "RPBE": "3.9e10, 1.4e11, 6.1e11, 1.5e12", "fastest_over_slowest": "1.3e7, 4.9e5, 1.1e4, 1.4e3"}, "exchange with a surface atom": {"prefactor": "6.2e12, 7.8e12, 1.1e13, 1.4e13 (assumed to be kT/h, so these rates may be tenfold off or more)", "note": "The barrier is under 3 kT from 400 °C in PBEsol. The motion is then no longer by separate hops, and the rate is only a scale.", "r²SCAN+rVV10": "5.6e9, 2.9e10, 2.0e11, 6.3e11", "PBEsol": "2.9e10, 1.1e11, 5.1e11, 1.3e12", "RPBE": "5.9e8, 4.7e9, 5.6e10, 2.3e11", "fastest_over_slowest": "49, 22, 9.2, 5.6"}}, "routes_in_r²SCAN+rVV10": {"barrier for hopping, in the easiest direction": "Routes of this height span the whole plane. On the corrected potential one of them has 1 move, of 2.7 Å, and advances by (2.7, 0.0) Å.", "barrier for exchange with a surface atom": "On the corrected potential the Cu atom that is pushed out ends 2.7 Å from where the adatom was."}, "sites_and_saddles_in_r²SCAN+rVV10": {"lowest site": {"place": "an hcp hollow (above an atom of the second layer)", "nearest_neighbours_A": "3 Cu at 2.37, 1 Cu at 2.66", "height_over_the_clean_slab's_outermost_atom_A": 0.95, "most_displaced_atom_of_the_slab": "Cu, by 0.61 Å", "adatom's_Bader_charge_e": 0.38, "adatom's_Hirshfeld_moment_muB": 2.3, "cell's_moment_muB": 3.39, "change_in_the_work_function_eV": 0.0, "atoms_around_the_adatom_A": "W 0.00 0.00 0.00; Cu -1.87 1.08 -0.98; Cu 0.00 -2.16 -0.98; Cu 1.87 1.08 -0.98; Cu 0.00 0.00 -2.66; Cu -2.42 -1.40 -0.86; Cu 0.00 2.81 -0.86; Cu 2.43 -1.40 -0.86; Cu -1.41 -2.36 -2.90; Cu -2.75 -0.04 -2.90; Cu -1.34 2.40 -2.90; Cu 1.41 -2.36 -2.90; Cu 2.75 -0.04 -2.90; Cu 1.34 2.40 -2.90"}, "saddle of the hop": {"energy_over_the_lowest_site_eV": 0.349, "place": "an fcc hollow (above no atom of the second layer)", "nearest_neighbours_A": "1 Cu at 2.44, 2 Cu at 2.47", "height_over_the_clean_slab's_outermost_atom_A": 1.7, "most_displaced_atom_of_the_slab": "Cu, by 0.28 Å", "adatom's_Bader_charge_e": 0.24, "adatom's_Hirshfeld_moment_muB": 3.5, "cell's_moment_muB": 4.61, "change_in_the_work_function_eV": -0.23, "adatom's_rough_share_of_the_motion_along_the_path": 0.45, "atoms_around_the_adatom_A": "W 0.00 0.00 0.00; Cu 0.00 1.71 -1.73; Cu -1.49 -1.03 -1.69; Cu 1.49 -1.03 -1.69; Cu -2.58 1.37 -1.62; Cu 2.58 1.37 -1.62; Cu 0.00 -3.19 -1.65; Cu -1.32 0.64 -3.61; Cu 1.32 0.64 -3.61; Cu 0.00 -1.66 -3.61"}, "saddle of the exchange": {"energy_over_the_lowest_site_eV": 0.18, "nearest_neighbours_A": "1 Cu at 2.32, 2 Cu at 2.38, 1 Cu at 2.47, 2 Cu at 2.78", "height_over_the_clean_slab's_outermost_atom_A": 0.51, "most_displaced_atom_of_the_slab": "Cu, by 1.23 Å, with its neighbours 2 Cu at 2.21, 1 W at 2.32, 2 Cu at 2.46 Å", "adatom's_Bader_charge_e": 0.44, "adatom's_Hirshfeld_moment_muB": 2.03, "cell's_moment_muB": 3.0, "change_in_the_work_function_eV": 0.14, "adatom's_rough_share_of_the_motion_along_the_path": 0.45, "atoms_around_the_adatom_A": "W 0.00 0.00 0.00; Cu 0.00 -2.29 -0.37; Cu -1.79 1.49 -0.52; Cu 1.79 1.49 -0.52; Cu 0.00 0.59 -2.40; Cu -2.56 -1.00 -0.40; Cu 2.56 -1.00 -0.40; Cu -1.34 -1.81 -2.39; Cu 1.34 -1.81 -2.39; Cu 0.00 3.44 -0.47; Cu -2.75 0.45 -2.44; Cu 2.75 0.45 -2.44; Cu -1.83 -3.53 -0.44; Cu -1.35 2.85 -2.46; Cu 1.35 2.85 -2.46; Cu 1.83 -3.53 -0.44"}, "end of the exchange": {"energy_over_the_lowest_site_eV": -1.466, "nearest_neighbours_A": "1 Cu at 2.44, 1 Cu at 2.51, 2 Cu at 2.52, 2 Cu at 2.65, 2 Cu at 2.67, 2 Cu at 2.73", "height_over_the_clean_slab's_outermost_atom_A": 0.02, "most_displaced_atom_of_the_slab": "Cu, by 2.45 Å, with its neighbours 2 Cu at 2.39, 1 W at 2.44 Å", "place": "in the place of the atom that it pushed out", "adatom's_Bader_charge_e": 0.51, "adatom's_Hirshfeld_moment_muB": 0.57, "cell's_moment_muB": 0.84, "change_in_the_work_function_eV": -0.09, "atoms_around_the_adatom_A": "W 0.00 0.00 0.00; Cu -1.41 -0.82 1.82; Cu -1.37 -0.79 -1.95; Cu 1.36 -0.82 -1.97; Cu -0.03 1.58 -1.97; Cu 2.65 0.00 0.01; Cu 1.32 2.30 0.01; Cu -1.35 2.30 0.03; Cu 1.32 -2.32 0.03; Cu -2.73 0.05 0.03; Cu -1.32 -2.39 0.03; Cu 2.68 1.55 -1.93; Cu -0.01 -3.13 -1.94; Cu -2.71 1.56 -1.94; Ru -0.01 -0.01 -4.08"}, "rearranged structure": {"energy_over_the_lowest_site_eV": -1.429, "nearest_neighbours_A": "1 Cu at 2.45, 2 Cu at 2.52, 1 Cu at 2.54, 4 Cu at 2.66, 2 Cu at 2.73", "height_over_the_clean_slab's_outermost_atom_A": 0.03, "most_displaced_atom_of_the_slab": "Cu, by 2.47 Å, with its neighbours 2 Cu at 2.39, 1 W at 2.45 Å", "adatom's_Bader_charge_e": 0.51, "adatom's_Hirshfeld_moment_muB": 0.78, "cell's_moment_muB": 1.18, "change_in_the_work_function_eV": -0.11, "atoms_around_the_adatom_A": "W 0.00 0.00 0.00; Cu 0.00 -1.64 1.82; Cu -1.36 -0.79 -1.96; Cu 1.36 -0.79 -1.96; Cu 0.00 1.59 -1.98; Cu -1.33 2.30 0.01; Cu 1.33 2.30 0.01; Cu 2.66 0.01 0.03; Cu -2.66 0.01 0.03; Cu 1.42 -2.33 0.02; Cu -1.42 -2.33 0.02; Cu 0.00 -3.10 -1.94; Cu -2.70 1.56 -1.93; Cu 2.70 1.56 -1.93; Ru 0.00 0.00 -4.08"}}, "clean_surface": {"work_function_eV": {"r²SCAN+rVV10": 4.55, "PBEsol": 4.61, "RPBE": 4.32}, "top_layer's_d_band_centre_from_the_Fermi_level_eV": {"r²SCAN+rVV10": {"Cu": -2.33}}}, "free_atom": {"moment_muB": {"r²SCAN+rVV10": 6.0, "PBEsol": 6.0, "RPBE": 6.0}, "note": "Each is that method's lowest state, while the real atom has 4 unpaired electrons (by ASE's table)."}, "notes_on_the_results": {"doubts": ["The search met a structure in which the atom has gone beneath the surface, or displaced or reacted with its atoms, and which is 1.43 eV lower in r²SCAN+rVV10. So any barriers are those of a metastable adatom, and the barrier to that structure, which wasn't calculated, may be lower.", "At the lowest site the atom lies at least partly within the top layer, so it is no ordinary adatom, and a hop's barrier includes its climb out.", "The methods give the adatom unlike spins at its lowest site, with 2.3 μB in r²SCAN+rVV10, 1.3 μB in PBEsol and 2.1 μB in RPBE."]}, "run_times": ["r²SCAN+rVV10 relaxation of a bulk metal in the DFT code (2 atoms): 12 s on 8 vCPUs (AMD EPYC).", "r²SCAN+rVV10 relaxation of a clean slab (80 atoms): 425 s on 16 vCPUs (AMD EPYC).", "search for sites and paths on the learned potential PET-MAD-S v1.6.0 (81 atoms): 365 s on 8 vCPUs (AMD EPYC).", "r²SCAN+rVV10 single points that steer the search in the DFT code, 4 runs (81 atoms): 504 to 899 s each on 16 vCPUs (AMD EPYC 9755, Intel Xeon 6975P-C, Intel Xeon Platinum 8259CL).", "search for sites and paths on the learned potential PET-MAD-S v1.6.0, corrected to the DFT points so far, 3 runs (81 atoms): 269 to 456 s each on 8 vCPUs (AMD EPYC).", "r²SCAN+rVV10 points that settle a minimum, and its search for lower states, in the DFT code, 3 runs (81 atoms): 614 to 1,896 s each on 16 vCPUs (AMD EPYC, Intel Xeon).", "r²SCAN+rVV10 points that settle a saddle, and its search for lower states, in the DFT code, 2 runs (81 atoms): 1,340 to 2,585 s each on 16 vCPUs (Intel Xeon).", "r²SCAN+rVV10 single point of a clean slab, with the search for lower states, in the DFT code (80 atoms): 428 s on 16 vCPUs (AMD EPYC).", "r²SCAN+rVV10 states of a free atom in the DFT code (1 atoms): 31 s on 8 vCPUs (AMD EPYC).", "PBEsol relaxation of a bulk metal in the DFT code (2 atoms): 8 s on 8 vCPUs (AMD EPYC).", "PBEsol relaxation of a clean slab, 2 runs (80 atoms): 28 to 261 s each on 16 vCPUs (AMD EPYC).", "PBEsol single point of a clean slab, with the search for lower states, in the DFT code (80 atoms): 261 s on 16 vCPUs (AMD EPYC).", "PBEsol states of a free atom in the DFT code (1 atoms): 13 s on 8 vCPUs (AMD EPYC).", "PBEsol points that settle a minimum, and its search for lower states, in the DFT code (81 atoms): 961 s on 16 vCPUs (Intel Xeon).", "PBEsol points that settle a saddle, and its search for lower states, in the DFT code, 2 runs (81 atoms): 1,474 to 1,989 s each on 16 vCPUs (AMD EPYC, Intel Xeon).", "RPBE relaxation of a bulk metal in the DFT code (2 atoms): 8 s on 8 vCPUs (AMD EPYC).", "RPBE relaxation of a clean slab, 2 runs (80 atoms): 28 to 328 s each on 16 vCPUs (AMD EPYC).", "RPBE single point of a clean slab, with the search for lower states, in the DFT code (80 atoms): 250 s on 16 vCPUs (AMD EPYC).", "RPBE states of a free atom in the DFT code (1 atoms): 13 s on 8 vCPUs (AMD EPYC).", "RPBE points that settle a minimum, and its search for lower states, in the DFT code (81 atoms): 623 s on 16 vCPUs (Intel Xeon).", "RPBE points that settle a saddle, and its search for lower states, in the DFT code, 2 runs (81 atoms): 474 to 561 s each on 16 vCPUs (AMD EPYC)."]}